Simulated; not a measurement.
{"material": "amorphous Zn₅₄Sn₄₆ oxide", "nominal_atomic_percent": {"O": 59.35, "Sn": 18.7, "Zn": 21.95}, "how_its_cells_were_made": "The learned potential PET-MAD-S 1.6 cooled 6 melts of about 100 atoms (starting temperature 3200 to 3800 K) at 70 to 84 K/ps, with its pressure corrected to DFT's, to 45% of their starting temperature, and then to 300 K in a few ps. VASP, in r²SCAN+rVV10 without spin, then relaxed each glass's atoms and volume at 0 K. Springs kept the hot anions from pairing. So fast a quench leaves more disorder than a real glass has, and the composition may really crystallise or unmix.", "cell": "Number 4 of 6. One cell's values scatter about the glass's.", "atoms_in_the_cell": {"O": 60, "Sn": 19, "Zn": 22}, "structure": {"method": "A learned potential's quench, last relaxed in r²SCAN+rVV10 by our DFT code.", "cubic_cell_side_angstrom": 10.726, "positions_angstrom": {"O": [[9.43, 3.1, 9.97], [2.33, 5.92, 7.73], [4.4, 5.64, 5.83], [0.55, 0.54, 5.57], [6.33, 4.03, 6.17], [4.24, 3.78, 9.44], [9.64, 8.57, 10.4], [0.38, 1.74, 3.23], [0.1, 8.79, 4.83], [9.75, 1.02, 8.01], [2.09, 8.51, 7.51], [1.74, 6.47, 4.8], [6.59, 10.02, 5.3], [1.42, 10.55, 9.6], [0.98, 9.7, 2.36], [1.58, 7.93, 10.44], [10.09, 0.52, 0.63], [8.51, 2.4, 1.66], [8.57, 2.5, 5.02], [3.44, 0.7, 4.27], [1.24, 4.51, 2.36], [7.79, 6.4, 6.31], [7.5, 4.86, 3.63], [5.56, 6.11, 8.6], [0.5, 5.68, 10.03], [7.33, 9.21, 1.28], [9.88, 5.3, 4.76], [10.14, 8.67, 7.57], [8.33, 5.75, 9.83], [7.77, 0.21, 9.75], [3.88, 3.1, 6.69], [8.85, 3.66, 7.45], [3.82, 10.72, 6.96], [7.28, 8.27, 8.95], [3.04, 5.2, 0.48], [6.17, 4.31, 1.06], [3.92, 2.32, 1.51], [6.69, 1.38, 7.28], [5.54, 7.0, 0.72], [0.09, 7.07, 2.32], [8.55, 7.82, 4.02], [9.57, 4.63, 1.61], [10.27, 6.1, 7.56], [4.43, 9.06, 9.88], [6.87, 3.05, 9.72], [2.76, 7.44, 2.08], [1.25, 2.51, 0.29], [2.87, 3.41, 4.14], [7.86, 6.49, 1.63], [5.93, 7.41, 3.74], [8.43, 10.69, 3.15], [5.17, 9.89, 3.15], [0.88, 3.24, 5.76], [1.08, 3.3, 8.51], [2.98, 8.68, 4.84], [4.87, 8.15, 6.55], [5.86, 2.23, 4.05], [6.19, 0.98, 1.04], [4.59, 4.89, 3.2], [4.58, 1.03, 9.45]], "Sn": [[8.03, 4.14, 0.35], [8.21, 4.45, 5.65], [0.54, 9.61, 0.41], [4.5, 9.93, 5.22], [10.69, 2.89, 1.69], [1.51, 8.11, 3.56], [7.84, 7.68, 0.06], [5.16, 2.49, 10.72], [6.02, 5.93, 2.41], [3.05, 7.1, 6.22], [10.2, 4.51, 8.73], [8.06, 1.94, 8.57], [8.15, 0.41, 1.13], [4.73, 3.78, 4.89], [0.84, 7.28, 8.58], [7.06, 9.13, 3.46], [1.85, 1.78, 4.65], [9.2, 6.13, 3.07], [1.42, 6.21, 1.05]], "Zn": [[0.44, 1.52, 9.47], [7.06, 1.2, 5.41], [2.35, 3.74, 10.01], [10.1, 2.0, 6.27], [10.33, 10.51, 3.71], [3.97, 8.18, 0.82], [9.49, 7.58, 5.88], [6.01, 6.82, 5.59], [4.75, 1.57, 7.58], [2.16, 4.02, 7.07], [4.77, 5.55, 10.3], [7.54, 2.83, 3.27], [5.3, 8.06, 8.44], [1.1, 4.71, 4.41], [4.77, 1.04, 2.72], [7.48, 6.35, 8.18], [3.17, 3.96, 2.18], [5.83, 10.41, 10.14], [8.95, 9.65, 8.71], [3.11, 10.13, 8.71], [4.99, 4.54, 7.65], [0.81, 9.63, 6.5]]}}, "density": {"method": "The volume that VASP's r²SCAN+rVV10 gave after the learned potential's quench.", "known_error": "It was 4% from the measured density (root mean square) in 45 oxide glasses and dense films.", "g_per_cm3": 6.26}, "thermal_conductivity": {"method": "Calculated by the harmonic theory of Allen and Feldman, in r²SCAN+rVV10 without spin, by our plane-wave PAW DFT code. That relaxed the cell's atoms again at its volume, to 0.003 eV/Å, and found its force constants by perturbation theory, at 500 eV and Γ. They were interpolated to 4×4×4 wavevectors, with the long-ranged forces of the Born charges. A mode's diffusivity sums its couplings to the others by the heat flux, and we gave that sum's delta function a Gaussian's standard deviation of 1 meV, which is four spacings of the lower half of the modes. The modes have Bose–Einstein statistics, and the structure is frozen at every temperature. Anharmonicity, the long free paths of sound waves, any electrons' heat and a film's interfaces are left out.", "known_error": "It usually reads low, and it failed its check on films. For about 55 bulk oxide glasses at room temperature, it gave a median 0.8 of the measured value, and 0.65 to 1.1 for eight in ten. About a quarter of those were measured as diffusivities, which we multiplied by our own heat capacities. For 19 oxide and nitride films the median was 0.8 too, but that range was 0.5 to 1.6, and it predicted the changes between one laboratory's films no better than assuming none. In–Zn and In–Ga–Zn oxides read 0.45 to 0.75, and no oxide of Hf or Zr could be checked. Other temperatures are nearly unchecked, and the cold values can be much lower still, as Si₃N₄'s was at 100 K.", "at_300_k_w_per_m_k": 0.805, "along_x_y_and_z_at_300_k_w_per_m_k": [0.787, 0.785, 0.843], "by_temperature_w_per_m_k": {"100 K": 0.438, "150 K": 0.584, "200 K": 0.686, "250 K": 0.756, "300 K": 0.805, "400 K": 0.864, "500 K": 0.896, "600 K": 0.915}}, "dielectric_response": {"method": "Perturbation theory in r²SCAN+rVV10 by our DFT code, on a shifted 2×2×2 mesh, with the ions' part from the harmonic modes at Γ. One soft mode can dominate that part in a cell.", "known_error": "These weren't themselves checked against measurements. In 356 oxide cells both constants were a median 2% above those of a method in VASP, whose static constant erred by about 25% against measured oxides. That one was 1.6 to 1.8 times too high for five of nine films with much La or Zr, and only 0.4 to 0.6 of the four highest measured constants, those of Nb₂O₅, SrTa₂O₆, LaLuO₃ and a bismuth borate.", "electronic_dielectric_constant": 4.26, "static_dielectric_constant": 15.0, "mean_born_charges_e": {"O": -2.07, "Sn": 3.99, "Zn": 2.2}}, "run_times": ["r²SCAN+rVV10 relaxation, perturbation theory with a field and Allen–Feldman sums in our DFT code (101 atoms): 637 s on 16 vCPUs (AMD EPYC)."]}